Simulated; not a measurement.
{"property": "adsorption energy", "adsorbate": "MoCl5", "adsorbate_name": "molybdenum pentachloride", "adsorbate_formula": "Cl5Mo", "surface": "bare Mo(110)", "series": ["Adsorption of compounds of Mo on bare Mo(110), changing the ligands", "Adsorption of the compounds MCl5 on bare Mo(110), changing the central atom M", "Adsorption of MoCl5 on the close-packed faces of bare metals, changing the metal", "Adsorption of MoCl5 on the metals, nitrides and oxides that meet in selective deposition, changing the surface"], "definition": "The energy of the slab with one adsorbate, less those of the relaxed clean slab and the free adsorbate, so that a negative one means binding. It has no zero-point, thermal or spin–orbit term.", "method": "Plane-wave PAW DFT, with a dipole correction and Gaussian smearing of 0.2 eV, extrapolated to none. r²SCAN+rVV10 relaxed the slabs at a cutoff of 570 eV with a Γ-centred 3×3 mesh. rev-vdW-DF2 and vdW-DF2 each relaxed the lowest structure and its references again, with no search of its own (so a looser form may be lower in it) and with the slab scaled to its own lattice, at 510 eV (570 for vdW-DF2). The free adsorbate is in a box, at Γ with 0.01 eV of smearing. The DFT code's cutoffs are the middle of a smooth edge, and its single points have its search for lower electronic states. Its runs with the adsorbate are spin-polarised, with a free moment.", "slab": "The slab was cut from the bulk crystal, with 4 atomic layers. The lowest 2 are held at the bulk's places. Its cell has 64 Mo, and one adsorbate on one side, which is 0.89 per nm².", "search": "The learned potential PET-MAD with D3 and another learned potential proposed poses from 208 starts and 48 further moves. DFT took a few steps in 12 trials, and went on to relax 5. The search was for the whole molecule, and didn't look for its reactions, whose products may lie much lower. Starts were put in contact, so a barrier may lie between the gas and a structure here.", "known_errors": "Against 16 measured energies of NH₃ and small organic molecules on Cu, Ag, Au and Pt, r²SCAN+rVV10 failed our check. It missed them by 0.22 eV on average (31% of their mean), always binding too strongly, and changes between like cases by 0.22 eV (42%). The other methods' errors in the energies were 11% in rev-vdW-DF2, 34% in vdW-DF2 and 55% in RPBE (4 cases). None of those adsorbates had Cl or Mo. Against the RPA on its own structures, on Cu, Ru, Mo and TiN, r²SCAN+rVV10 bound molecules more strongly by 0.42 eV on average (44%, in 38 cases), and atoms and radicals by 0.45 eV (12%, in 17). rev-vdW-DF2 did so by 21% and 13%. In 70 random cases, two searches that were at least as thorough as this one differed by over 0.05 eV in five (by up to 1.2 eV, or about 50%), and in a sixth only one of them found a minimum with the molecule whole. So a lower structure is missed in a few per cent or more. In 25 cases, 1.3 to 2 times the area moved the energy by 0.02 eV on average (1%), and 0.19 at most. On ten metallic faces two more held layers moved CO's and O's energies by 0.06 eV on average (2%), and by 0.13 at most.", "adsorption_energy_eV": {"r²SCAN+rVV10": -6.78, "rev-vdW-DF2": -6.32, "vdW-DF2": -4.82}, "agreement": "The 3 functionals agree on the sign. They span 1.96 eV, or 29% of r²SCAN+rVV10's value.", "lower_product_from_another_start": {"about": "So in r²SCAN+rVV10 the whole adsorbate is at best metastable. The barrier to this wasn't calculated and may be high, and other products may lie lower.", "binding": "It is split into ClMo (bonded to the surface's Mo) and 4 × Cl (bonded to the surface's Mo). Within the adsorbate 4 Mo–Cl bonds opened.", "energy_from_the_same_zero_eV": {"r²SCAN+rVV10": -8.87, "rev-vdW-DF2": -8.24, "vdW-DF2": -6.63}}, "log10_of_the_desorption_rate_per_s": {"about": "Only an estimate, which takes the binding energy for the barrier. Its prefactor of 1e16 per second is assumed, and could be off by two or three powers of ten. Each 0.1 eV of error in the energy is about another, and r²SCAN+rVV10 mostly binds too strongly, so the true rate is probably higher, and may lie outside the range. A reaction may come first.", "150 °C": {"r²SCAN+rVV10": -65, "range_over_the_functionals": [-65, -41]}, "300 °C": {"r²SCAN+rVV10": -44, "range_over_the_functionals": [-44, -26]}}, "in_r²SCAN+rVV10": {"geometry": {"about": "A bond here is a distance within 0.4 Å of the sum of two covalent radii, or 0.3 Å with H.", "binding": "Its Mo is bonded to 2 Mo of the surface; 2 of its Cl are each bonded to 1 Mo of the surface; 2 of its Cl are each bonded to 3 Mo of the surface.", "bonds_to_the_surface": {"adsorbate Mo (which had bonds to 5 Cl) to surface Mo": {"ang": [2.58, 2.59], "bond_index_ICOBI": [0.78, 0.77]}, "adsorbate Cl (which had bonds to 1 Mo) to surface Mo": {"ang": [2.41, 2.41, 2.52, 2.52, 2.68, 2.68, 2.79, 2.81], "bond_index_ICOBI": [0.46, 0.46, 0.28, 0.27, 0.22, 0.22, 0.16, 0.16]}}, "height_of_its_lowest_Cl_over_the_outermost_Mo_ang": 2.07, "its_most_changed_bonds_free_and_adsorbed_ang": {"Mo–Cl": [[2.235, 2.594], [2.235, 2.578], [2.306, 2.483], [2.307, 2.475]]}, "largest_move_in_the_slab_but_for_H_ang": {"Mo": 0.12}, "shortest_distance_to_its_periodic_images_ang": 6.27}, "parts_of_the_energy_eV": {"straining_the_slab": 0.27, "straining_the_adsorbate": 2.97, "between_its_periodic_images_without_the_slab": 0.0, "joining_the_two_in_those_shapes": -10.02}, "rVV10's_term_within_the_whole_eV": -0.87, "bader_charges_e": {"net_on_the_adsorbate's_atoms": -1.8, "at_its_closest_bonds_before_and_after": {"adsorbate Mo (which had bonds to 5 Cl)": [2.08, 1.17], "adsorbate Cl (which had bonds to 1 Mo)": [-0.46, -0.57], "surface Mo": [-0.07, 0.15]}}, "dipole_of_the_free_adsorbate_debye": 0.6, "work_function_clean_and_covered_eV": [4.74, 5.54], "d_band_centre_of_the_clean_site_from_the_fermi_level_eV": {"Mo": -0.22}, "moments_muB": {"free_adsorbate": 1.0, "clean_slab": 0.0, "slab_with_the_adsorbate": 0.59, "of_which_on_the_adsorbate_by_hirshfeld": 0.75, "largest_on_an_atom_of_the_slab": {"Mo": -0.1}}, "vibrations": {"about": "Harmonic and unscaled. The slab is fixed but for atoms bonded to the adsorbate (unless 6.5 or more times as heavy as their partner), so some modes are partly the slab's. The zero-point change is with all of it fixed. The adsorbed list has only modes with over 12% of their kinetic energy on the adsorbate. Modes against the surface are rough, and those under 100 cm⁻¹ aren't listed.", "free_per_cm": [442, 415, 394, 383, 321, 184, 177, 175, 147, 123], "adsorbed_per_cm": [328, 306, 303, 279, 274, 248, 230, 211, 201, 177, 173, 159, 155, 153, 152, 148, 146, 143, 140, 137, 135, 133, 131, 127, 121, 117, 110, 104], "change_of_zero_point_energy_on_adsorption_eV": 0.01}, "structure": {"about": "In Å, from the slab's nearest atom, with z along the outward normal.", "cell_ang": [[10.891, 0.0, 0.0], [-3.63, 10.268, 0.0], [0.0, 0.0, 28.0]], "adsorbate": ["Mo -2.30 -1.31 2.05", "Cl -0.65 -3.32 1.97", "Cl -0.34 0.18 2.38", "Cl -4.25 -2.80 2.38", "Cl -2.28 -1.32 4.44", "Cl -3.91 0.69 1.97"], "nearest_atoms_of_the_slab": ["Mo 0.00 0.00 0.00", "Mo -4.56 -2.61 0.00", "Mo -1.84 -2.61 -0.13", "Mo -2.72 0.00 -0.14", "Mo 0.93 -2.64 -0.09", "Mo -5.49 0.03 -0.09", "Mo -0.88 -5.20 -0.08", "Mo -3.68 2.60 -0.08", "Mo -0.91 2.56 -0.15", "Mo -3.65 -5.17 -0.15", "Mo 1.84 -5.18 -0.11", "Mo -6.40 2.57 -0.11"]}}, "as_the_other_functionals_relaxed_it": {"rev-vdW-DF2": {"lattice_longer_by_percent": 0.1, "bond_from_its_Mo_to_Mo_ang": 2.57}, "vdW-DF2": {"lattice_longer_by_percent": 2.7, "bond_from_its_Mo_to_Mo_ang": 2.63}}, "orbital_levels_from_the_vacuum_eV": {"about": "An empty level within 1.2 eV of the vacuum is left out.", "r²SCAN+rVV10": {"free_adsorbate": {"highest_filled": -6.44, "lowest_empty": -5.95}}}, "runs_below": "They are those on the slab with its adsorbate, and any that ran out of memory. The references' had like inputs, and are left out with their warnings. The first steps were stopped after six on purpose, which the DFT code can call a failure.", "run_times": ["relaxations with a learned potential, and not DFT (70 atoms): 26 s on one shared H100.", "search for poses with the learned potential PET-MAD-S 1.6.0 and D3 (70 atoms): 385 s on 16 vCPUs (Intel Xeon).", "r²SCAN+rVV10 first steps from several poses in the DFT code, 5 runs (70 atoms): 407 to 1,795 s each on 16 vCPUs (AMD EPYC).", "r²SCAN+rVV10 relaxation, 4 runs (70 atoms): 242 to 1,687 s each on 16 vCPUs (AMD EPYC).", "run in the DFT code that needed more memory, 2 runs: 530 to 873 s each on 16 vCPUs (AMD EPYC).", "r²SCAN+rVV10 forces at displaced structures, for vibrations, in the DFT code (70 atoms): 9,483 s on 32 vCPUs (AMD EPYC).", "r²SCAN+rVV10 single point (70 atoms): 666 s on 32 vCPUs (AMD EPYC).", "r²SCAN+rVV10 single point (70 atoms): 354 s on 8 vCPUs (AMD EPYC).", "run in the DFT code that needed more memory: 310 s on 8 vCPUs (AMD EPYC).", "rev-vdW-DF2 relaxation (70 atoms): 427 s on 16 vCPUs (AMD EPYC).", "rev-vdW-DF2 single point, 2 runs (70 atoms): 142 to 156 s each on 8 vCPUs (AMD EPYC).", "vdW-DF2 relaxation (70 atoms): 748 s on 16 vCPUs (AMD EPYC).", "vdW-DF2 single point, 2 runs (70 atoms): 89 to 96 s each on 16 vCPUs (AMD EPYC, Intel Xeon).", "rev-vdW-DF2 relaxation (70 atoms): 243 s on 8 vCPUs (AMD EPYC).", "vdW-DF2 relaxation (70 atoms): 406 s on 8 vCPUs (AMD EPYC)."]}